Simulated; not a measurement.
{"formula": "Rb2ZrTe3", "space_group": "P2_1/c", "property": "orbital make-up of the electronic states", "method": {"name": "r²SCAN+rVV10, with Löwdin's projections of the states", "program": "our DFT code", "known_error": "In our tests on 61 crystals, our DFT code and VASP agreed within 0.05 eV on a centre and 1 point on a share nine times in ten, but another choice of orbitals often changes a share by 10 to 60% of itself, and typically moves a centre by 0.1 eV, or by 0.3 for an early metal's d and 0.7 for a metal's p."}, "notes": ["Our DFT code projects the states on free atoms' orbitals, made orthogonal by Löwdin's method, and our own script averages over energy, so counts and shares are approximate.", "A shell's centre is the mean energy of the middle 80% of its filled states, over all its element's atoms, and its marks are the means around their 10% and 90% points. Its count includes its share of the bonds, so a formally empty shell has one too.", "Energies are from the valence-band top, and states are counted down to −17 eV. A shell may have gaps between its marks, so its centre is a mean and needn't be a level. Weight in a distant band can pull a mark far out, and the centre too.", "The shares of the highest filled and the lowest empty state are means over any states that are degenerate with them. Those within 0.3 eV can differ, since a flatter band nearby can outweigh that state.", "The rest of the states lies in shells that aren't named, such as most elements' outer s, or in no orbital, as between the atoms. Most metals' empty p shells aren't projected on, so their neighbours' counts and shares take in part of that weight.", "These states are calculated without spin–orbit coupling, which would split Rb 4p and Te 5p.", "The remaining notes are on the crystal's structure and ground state.", "Without spin–orbit coupling, a narrow gap in r²SCAN+rVV10 of a compound of Sb, Te, Hg or Tl can be too wide as well as too narrow."], "caution": "The crystal's structure or ground state is in some doubt; see the notes after the results.", "values": {"filled_shells": {"Rb 4p": {"electrons_per_atom": 6.0, "centre_eV": -11.32, "lower_mark_eV": -11.6, "upper_mark_eV": -11.0}, "Zr 4d": {"electrons_per_atom": 2.8, "centre_eV": null, "lower_mark_eV": null, "upper_mark_eV": -0.7}, "Te 5s": {"electrons_per_atom": 1.8, "centre_eV": -10.09, "lower_mark_eV": -11.0, "upper_mark_eV": -9.1}, "Te 5p": {"electrons_per_atom": 4.8, "centre_eV": -1.66, "lower_mark_eV": -3.0, "upper_mark_eV": -0.3}}, "shares_within_0.3_eV_of_the_valence_band_top_percent": {"Te 5p": 88, "Zr 4d": 9, "the rest": 3}, "shares_within_0.3_eV_of_the_conduction_band_bottom_percent": {"Zr 4d": 47, "Te 5p": 47, "the rest": 5}, "shares_of_the_highest_filled_state_percent": {"Te 5p": 61, "Zr 4d": 36, "the rest": 3}, "shares_of_the_lowest_empty_state_percent": {"Te 5p": 55, "Zr 4d": 41, "the rest": 5}}, "structure": {"cell": {"a": 9.951, "b": 14.031, "c": 6.978, "beta": 110.76}, "sites": [["Rb", "4e", 0.0955, 0.1289, 0.1327], ["Rb", "4e", 0.346, 0.0578, 0.6897], ["Zr", "4e", 0.2929, 0.7461, 0.3072], ["Te", "4e", 0.0865, 0.647, -0.032], ["Te", "4e", 0.2746, 0.5848, 0.5714], ["Te", "4e", 0.4775, 0.1808, 0.3074]], "relaxed_in": "r²SCAN+rVV10", "starting_structure": "a calculated one from the Materials Project"}, "ground_state": {"method": "r²SCAN+rVV10", "program": "our DFT code", "energy_above_hull_meV_per_atom": 0, "magnetic_order": "none"}, "notes_on_the_results": {"notes": ["Part of Zr 4d lies far down, among the s bands, which pull its lower mark down to −6.6 eV, and can pull its centre too, which comes out at −2.14 eV, so neither is given as a value.", "The highest energy at which Rb 4p holds most of the states is −11.16 eV, and the next band begins 0.25 eV above that.", "The remaining notes are on the crystal's structure and ground state.", "Learned potentials relaxed some other structures of this formula and put them higher, and DFT didn't calculate them, so one may still be lower."]}, "run_times": {"this_property": ["Our DFT code, r²SCAN+rVV10 single point with density of states (24 atoms, 60 k-points, 216-point k-mesh for the density of states): 2.7 min on 16 vCPUs (AMD EPYC)."]}}